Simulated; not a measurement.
{"formula": "Ti2Fe4GaAl", "space_group": "P4/mmm", "property": "electric field gradients and quadrupole couplings", "method": {"name": "r²SCAN", "program": "dft", "known_error": "In our tests on 74 crystals, none a known magnet or with a U, 83 quadrupole couplings lay typically 10% from the measured ones, but small ones can be far off, and in four salts with nearly degenerate d orbitals Fe's Mössbauer splittings were mostly 1.6 to 3 times too large."}, "notes": ["The gradients are for atoms at rest. Vzz is the tensor's principal value of largest size. A coupling is the size of eQVzz/h, for the isotope's tabulated quadrupole moment Q (Stone, IAEA, INDC(NDS)-0833, 2021). A site's number counts its element's sites in the structure's order.", "The remaining notes are on the crystal's structure and ground state.", "r²SCAN puts the magnetic metals Cr, Fe and Co too low in energy beside many of their compounds, so one that has been made can seem unstable, most of all where that element is among its competing phases.", "r²SCAN can give a metal moments that are too large, or that the real one lacks, and can choose the wrong order."], "caution": "Some of these results are doubtful; see the notes after them.", "values": {"sites": {"Ti1": {"Vzz_1e21_V_per_m2": 1.74, "asymmetry": 0.23, "isotope": "49Ti", "quadrupole_coupling_size_MHz": 10.4, "highest_NQR_line_MHz": 2.22}, "Ti2": {"Vzz_1e21_V_per_m2": -1.27, "asymmetry": 0.28, "isotope": "49Ti", "quadrupole_coupling_size_MHz": 7.6, "highest_NQR_line_MHz": 1.62}, "Fe": {"Vzz_1e21_V_per_m2": -2.47, "asymmetry": 0.92}, "Ga": {"Vzz_1e21_V_per_m2": 0.37, "asymmetry": 0.79, "isotope": "69Ga", "quadrupole_coupling_size_MHz": 1.54, "highest_NQR_line_MHz": 0.849}, "Al": {"Vzz_1e21_V_per_m2": 0.35, "asymmetry": 0.99, "isotope": "27Al", "quadrupole_coupling_size_MHz": 1.25, "highest_NQR_line_MHz": 0.332}}}, "structure": {"cell": {"a": 4.137, "c": 5.778}, "sites": [["Ti", "1a", 0, 0, 0], ["Ti", "1d", 0.5, 0.5, 0.5], ["Fe", "4i", 0, 0.5, 0.2487], ["Ga", "1b", 0, 0, 0.5], ["Al", "1c", 0.5, 0.5, 0]], "relaxed_in": "r²SCAN", "starting_structure": "a calculated one from the Open Quantum Materials Database"}, "ground_state": {"method": "r²SCAN", "program": "dft", "energy_above_hull_meV_per_atom": 88, "magnetic_order": "ferromagnetic"}, "notes_on_the_results": {"notes": ["By Löwdin's projections, Al's p orbital along the axis of Vzz holds 0.92 electrons, and the two across it 0.93 each on average. These counts move charge from anions to cations, so they compare only between sites with like neighbours, and to about 0.03 electron. In our tests an imbalance of under 0.2 electron followed the gradient poorly.", "At Ti1, Ti2, Fe and Ga, a coarser mesh of k-points may change the gradient by up to a quarter, or by 0.04 × 10²¹ V/m² where it is small.", "The gradients are those of the magnetic state, whose order, uneven filling of the orbitals or slight distortion can give a site a gradient or an asymmetry that the structure's symmetry forbids. Where it makes a site's atoms differ, the largest is given. Vzz runs from −2.47 to −0.76 at Fe. An NQR line leaves out the hyperfine field of that order, which would split it.", "Where the asymmetry is near 1, Vzz's sign and axis say little.", "The remaining notes are on the crystal's structure and ground state.", "In its magnetic order, a distortion shifts atoms by up to 0.07 Å, which is averaged out in the structure that is given."]}, "run_times": {"this_property": ["r²SCAN single point with electric field gradients, 2 runs (16 atoms, spin-polarised): 79 s (432 k-points) and 2.3 min (972 k-points) on 16 vCPUs (AMD EPYC).", "r²SCAN single point (16 atoms, 432 k-points, spin-polarised): 87 s on 16 vCPUs (AMD EPYC).", "Together these used 81 vCPU-minutes."]}}